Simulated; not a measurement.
{"material": "A free film of cubic P-43m (the rhombohedral R3m phase before any strain) ZrO2 with (111) faces, 5 layers of cations thick, at its crystal's own lattice, with 2 × (O replaced by NH) on each face of the cell", "series": ["A free film of cubic P-43m (the rhombohedral R3m phase before any strain) ZrO2 with (111) faces, 5 layers of cations thick, at its crystal's own lattice, with both faces ended alike. What changes is the ending.", "A free film of ZrO2 with faces that come from the fluorite cube's {111}, 5 layers of cations thick, at its crystal's own lattice, with 2 × (O replaced by NH) on each face of the cell. What changes is the phase and its face.", "A free film of a compound in the phase cubic P-43m (the rhombohedral R3m phase before any strain) with (111) faces, 5 layers of cations thick, at its crystal's own lattice, with 2 × (O replaced by NH) on each face of the cell. What changes is the compound."], "method": "Plane-wave PAW DFT in VASP 6.6.1, with static nuclei and a 600 eV cutoff, on a neutral periodic film of Zr20O36N4H4 with 14 Å of vacuum and a dipole correction. It was cut from the crystal's r²SCAN+rVV10 structure (indexed on a cell of 5.104, 5.104 and 5.104 Å at 90.0°, 90.0° and 90.0°), with a face of 7.218 × 7.218 Å at 60.0°. Energies are on a 1×2 k-mesh that is shifted off Γ. Levels are on a 2×2 one with Γ, which can miss a band's edge, and so are HSE06's energies, as differences from r²SCAN+rVV10's. One-shot HSE06 is HSE06's energy and levels on r²SCAN+rVV10's orbitals, without self-consistency. There is no vibrational energy, substrate or electrode. The learned potential PET-MAD, with an electrostatic term of ours, relaxed 1038 arrangements of a face on 1 cut of the crystal, with the inside held, and then 90 whole films. It also relaxed 1 start made from the forms that like films take at another thickness or strain, in a smaller cell or in a like compound. With steps from PET-MAD, r²SCAN+rVV10 relaxed 5 structures, and this is the lowest. The others ended +0.06, +0.16, +0.16 and +0.34 eV from it. One that only DFT keeps may have little or no barrier against leaving its phase. No larger cell was searched, and no other phase unless this film or a like one fell into it. Every atom was free, with no symmetry. The other functionals' values are single points on that structure and on its crystal's. By our own marks, a film keeps its phase if at most a twentieth of its middle layers' bonds break, as few are new, and as vectors they lie within 0.11 Å of the crystal's on average. A bond that moves by over 1.2 Å counts as broken.", "known_errors": ["We have no measured energy for this sort of ending.", "The crystals' ionisation energies in HSE06, one-shot or self-consistent, against 9 from photoemission on oxides and GaN: 7% off on average (our mark is 10%), and 3 are too large in size; the changes between them are 71% off (mark 50%), and 24 of 27 go the right way. This missed our marks.", "A search with twice the effort, from another seed, found a lower form, by over 0.02 J/m², in 3 of 34 films with an ending or moved ions that keep their phase. The largest gain was 0.09 J/m², or 8% of their mean surface energy.", "The records give the forms so found, but a film with no such start may have missed as much.", "With hydrogen on the faces, the levels depend on which of several nearly tied arrangements is lowest. In 33 of our first 94 watered films with several forms, those within 0.1 eV of each other differed by over 0.5 eV in the vacuum's step, and by up to 1.9 eV, or 30% of an ionisation energy.", "In PBEsol, Quantum ESPRESSO's energies for each area differ from VASP's by 1.1% on average, in 82 of our bare films.", "On average over the 319 of our bare ZrO2 films that had both, one-shot HSE06 differs from self-consistent HSE06 by 0.2% in the energy for each area, +0.05 eV (+0.6%) in the ionisation energy and +0.12 eV (+2.4%) in the gap."], "doubts": ["Some of these results are doubtful; see the notes after them."], "thickness_at_the_crystal's_density_nm": 1.47, "r²SCAN+rVV10_phase": "Of the 64 bonds that its middle has as cut, it has broken 0, and it has made 0 new. As vectors they lie 0.39 Å from the crystal's. The coordination there is 6.9. So it has left its phase, as it was cut. Of the compound's crystals that we calculated, each turned and strained to fit, the nearest to its middle is tetragonal (P4₂/nmc), with the atoms a root-mean-square 0.02 Å off, and the next is cubic P-43m (the rhombohedral R3m phase before any strain), at 0.15 Å.", "energies": {"about": "The film's energy over that of its crystal and the gases, for the area of its two faces, so it's their mean. The cell takes up 4 NH3 and gives off 4 H2O, as free molecules at 0 K.", "excess_energy_J_per_m2": {"r²SCAN+rVV10": 2.075, "r²SCAN": 1.861, "PBEsol": 1.785, "LDA": 2.036, "one-shot HSE06": 1.728, "spread_as_percent_of_the_main_value": 17}, "the_compound's_usual_phase": "monoclinic (P2₁/c)", "the_film's_energy_over_that_phase's_crystal_and_the_gases_meV_per_cation": {"r²SCAN+rVV10": 672.9, "r²SCAN": 636.3, "PBEsol": 602.8, "LDA": 638.5, "one-shot HSE06": 613.2}, "its_own_crystal's_part_of_that_meV_per_cation": {"r²SCAN+rVV10": 88.4, "r²SCAN": 112.2, "PBEsol": 100.1, "LDA": 65.1, "one-shot HSE06": 126.6}, "coverage": "4.43 × (O replaced by NH) per nm²", "energy_of_the_change_from_the_bare_film_eV": {"for": "each (O replaced by NH)", "r²SCAN+rVV10": 0.961, "r²SCAN": 0.982, "PBEsol": 0.917, "LDA": 0.943, "one-shot HSE06": 0.903, "methods_agree_on_the_sign": "yes"}}, "r²SCAN+rVV10_stress": {"about": "The film's stress beyond its crystal's, as the mean of its two faces. It's positive where a face would shrink, and x is along the cell's first axis.", "excess_stress_N_per_m": {"xx": 4.08, "yy": 5.04, "xy": 0.82}}, "levels_eV": {"the_top's_vacuum_over_the_bottom's": {"r²SCAN+rVV10": 0.0, "r²SCAN": 0.0, "PBEsol": 0.0, "LDA": 0.0}, "about_the_edges": "Against the vacuum beside each face. The film's own edges are its last filled and first empty levels, wherever in the film they lie.", "the_film's_own_edges": {"r²SCAN+rVV10": {"top": {"ionisation_energy": 5.52, "electron_affinity": 2.04}, "bottom": {"ionisation_energy": 5.52, "electron_affinity": 2.04}, "gap": 3.48}, "one-shot HSE06": {"top": {"ionisation_energy": 6.09, "electron_affinity": 1.56}, "bottom": {"ionisation_energy": 6.09, "electron_affinity": 1.56}, "gap": 4.53}}}, "r²SCAN+rVV10_structure": {"about": "Coordinations are Hoppe's effective ones, with their weighted bond lengths. An anion's charge is Bader's, with its hydrogens'. A face's anions are those down to 1.2 Å under its outer layer of cations.", "space_group_within_0.05_A": "P2_1/m", "its_cut_leaves_two_like_faces": false, "the_crystal": {"coordination": 7.2, "bond_A": 2.178, "bader_charge_e": 2.7, "anions": ["8 O on 4 cations at 2.22 Å, -1.35 e"]}, "layers_of_cations_from_the_top": {"coordination": [6.3, 7.1, 6.9, 7.1, 6.3], "bond_A": [2.193, 2.166, 2.166, 2.166, 2.193], "bader_charge_e": [2.63, 2.7, 2.69, 2.7, 2.63]}, "spacings_between_them_A": [2.927, 2.964, 2.964, 2.928], "their_changes_from_the_crystal's_percent": [-0.7, 0.6, 0.6, -0.6], "each_face's_anions_and_any_foreign_ones_inside": {"top": ["2 NH on 3 cations at 2.34 Å, -1.24 e", "2 O on 3 cations at 2.20 Å, -1.35 e", "4 O on 4 cations at 2.21 Å, -1.34 e"], "bottom": ["2 NH on 3 cations at 2.34 Å, -1.24 e", "2 O on 3 cations at 2.20 Å, -1.35 e", "4 O on 4 cations at 2.21 Å, -1.34 e"]}, "cell_A": [[7.218, 0.0, 0.0], [3.609, 6.251, 0.0], [0.0, 0.0, 29.9]], "fractional_positions": {"H": "0.2219 0.6375 0.7663; 0.2218 0.1376 0.7663; 0.6138 0.1916 0.2337; 0.6136 0.6916 0.2337", "N": "0.2067 0.6452 0.7323; 0.2068 0.1452 0.7322; 0.6288 0.1840 0.2677; 0.6289 0.6840 0.2677", "O": "0.6672 0.1648 0.7202; 0.6672 0.6650 0.7201; 0.8843 0.3063 0.6750; 0.8848 0.8061 0.6750; 0.3229 0.8367 0.6681; 0.3230 0.3372 0.6681; 0.5407 0.9780 0.6286; 0.5408 0.4781 0.6285; 0.9845 0.5060 0.6197; 0.9846 0.0062 0.6197; 0.2064 0.6453 0.5786; 0.2066 0.1452 0.5786; 0.6458 0.1754 0.5700; 0.6458 0.6757 0.5700; 0.8679 0.3144 0.5295; 0.8680 0.8144 0.5295; 0.3048 0.8461 0.5201; 0.3049 0.3462 0.5201; 0.5305 0.4834 0.4799; 0.5305 0.9833 0.4799; 0.9673 0.5147 0.4705; 0.9673 0.0148 0.4705; 0.1896 0.1537 0.4300; 0.1896 0.6536 0.4300; 0.6288 0.1840 0.4214; 0.6289 0.6840 0.4214; 0.8509 0.8229 0.3803; 0.8509 0.3228 0.3803; 0.2947 0.8510 0.3715; 0.2947 0.3510 0.3714; 0.5126 0.9921 0.3319; 0.5126 0.4922 0.3319; 0.9509 0.5228 0.3250; 0.9511 0.0227 0.3250; 0.1684 0.1641 0.2799; 0.1685 0.6640 0.2799", "Zr": "0.5190 0.9892 0.6978; 0.5190 0.4892 0.6978; 0.0211 0.9879 0.6963; 0.0211 0.4879 0.6963; 0.8440 0.8263 0.5996; 0.8441 0.3263 0.5996; 0.3436 0.8267 0.5986; 0.3436 0.3267 0.5986; 0.6681 0.6647 0.5002; 0.6681 0.1647 0.5002; 0.1671 0.1651 0.4998; 0.1671 0.6651 0.4998; 0.4918 0.0026 0.4014; 0.4918 0.5026 0.4014; 0.9914 0.0025 0.4004; 0.9914 0.5025 0.4004; 0.8145 0.8410 0.3037; 0.8145 0.3409 0.3037; 0.3167 0.8399 0.3022; 0.3166 0.3399 0.3022"}}, "notes_on_the_results": {"doubts": ["This film has left the phase that it was cut from, so its values are those of what it became, and its energy for each area isn't that phase's surface energy. ", "The bare film keeps this phase only while its symmetry is held, and the ending's energy counts from that held film."]}, "run_times": ["a crystal's r²SCAN+rVV10 relaxation in VASP, with steps from PET-MAD, 2 runs (12 atoms): 330 to 446 s each on 8 vCPUs (Intel Xeon).", "a search of the faces with the learned potential PET-MAD, 5 runs (60 to 64 atoms): 428 to 772 s each on 16 vCPUs (AMD EPYC, Intel Xeon).", "a film's r²SCAN+rVV10 relaxation in VASP, with steps from PET-MAD, 10 runs (60 to 64 atoms): 511 to 2,226 s each on 16 vCPUs (AMD EPYC, Intel Xeon).", "relaxations with the learned potential PET-MAD, 3 runs (60 to 64 atoms): 49 to 93 s each on 8 vCPUs (AMD EPYC).", "a film's single points in VASP, in r²SCAN+rVV10, r²SCAN, PBEsol and the LDA, with Bader's charges by critic2, 2 runs (60 to 64 atoms): 1,193 to 2,235 s each on 16 vCPUs (AMD EPYC, Intel Xeon).", "a film's one-shot HSE06 single point in VASP, after one in r²SCAN+rVV10, 2 runs (60 to 64 atoms): 1,638 to 1,900 s each on 16 vCPUs (AMD EPYC, Intel Xeon).", "a crystal's single points in VASP, in r²SCAN+rVV10, r²SCAN, PBEsol and the LDA, with Bader's charges by critic2 (12 atoms): 207 s on 8 vCPUs (AMD EPYC).", "a crystal's one-shot HSE06 single point in VASP, after one in r²SCAN+rVV10, 3 runs (12 atoms): 183 to 274 s each on 8 vCPUs (AMD EPYC).", "a crystal's single points in VASP, in r²SCAN+rVV10, r²SCAN, PBEsol and the LDA, with Bader's charges by critic2, 2 runs (12 atoms): 179 to 196 s each on 16 vCPUs (AMD EPYC).", "a crystal's r²SCAN+rVV10 relaxation in VASP, with steps from PET-MAD, 10 runs (12 to 24 atoms): 274 to 1,537 s each on 16 vCPUs (AMD EPYC, Intel Xeon).", "a molecule's r²SCAN+rVV10 relaxation in VASP, and its single points in the other functionals, 2 runs (3 to 4 atoms): 344 to 457 s each on 16 vCPUs (AMD EPYC, Intel Xeon)."]}